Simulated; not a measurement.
{"formula": "Co3FeS4", "space_group": "P-43m", "property": "magnetic ordering temperature, exchange couplings and magnons", "method": {"name": "r²SCAN linear response, with a classical Monte Carlo", "program": "The DFT code and UppASD 6.0.2"}, "notes": ["The spins are turned slightly, with all the electrons free to relax, and the energy is mapped on E = −Σ J e·e over pairs of unit vectors, so a positive J favours parallel spins.", "In a ferrimagnet the Curie–Weiss temperature describes only the susceptibility far above the transition, and says little about the transition itself.", "The Curie–Weiss temperature is much rougher than an ordering temperature, and can have the wrong sign where couplings compete.", "A coupling's neighbours are the number of such pairs that an atom of its first site has, on average.", "The remaining notes are on the crystal's structure and ground state.", "Without a U, r²SCAN can turn an insulating sulfide or selenide with moments into a metal, as r²SCAN did GaV₄S₈ in our tests, though most such metals had no gap in HSE06 either.", "r²SCAN can give a metal moments that are too large, or that the real one lacks, and can choose the wrong order."], "caution": "Some of these results are doubtful; see the notes after them.", "structure": {"cell": {"a": 5.256}, "sites": [["Co", "3c", 0, 0.5, 0.5], ["Fe", "1b", 0.5, 0.5, 0.5], ["S", "4e", 0.2546, 0.2546, 0.2546]], "relaxed_in": "r²SCAN", "starting_structure": "a calculated one from the Alexandria database"}, "values": {"curie_temperature_K": 284, "mean_field_temperature_K": 816, "curie_weiss_temperature_K": -760, "model_keeps_the_order": true, "magnon_bandwidth_meV": 246, "spin_wave_stiffness_meV_Å2": 129, "exchange_stiffness_pJ_per_m": 1.1, "mean_spins_with_what_they_induce_μB": {"Co": 2.08, "Fe": 3.25}, "chief_couplings": [{"pair": "Co–Fe", "distance_Å": 2.63, "neighbours": 2, "spins": "opposed", "J_meV": -66.6}, {"pair": "Co–Fe", "distance_Å": 5.88, "neighbours": 8, "spins": "opposed", "J_meV": 1.6}, {"pair": "Co–Co", "distance_Å": 3.72, "neighbours": 8, "spins": "parallel", "J_meV": -1.3}, {"pair": "Co–Co", "distance_Å": 5.26, "neighbours": 2, "spins": "parallel", "J_meV": -6.0}, {"pair": "Co–Co", "distance_Å": 5.26, "neighbours": 4, "spins": "parallel", "J_meV": 0.0}, {"pair": "Co–Co", "distance_Å": 7.43, "neighbours": 8, "spins": "parallel", "J_meV": -1.1}, {"pair": "Co–Co", "distance_Å": 7.43, "neighbours": 4, "spins": "parallel", "J_meV": -0.6}, {"pair": "Fe–Fe", "distance_Å": 5.26, "neighbours": 6, "spins": "parallel", "J_meV": 4.5}]}, "ground_state": {"method": "r²SCAN", "program": "dft", "energy_above_hull_meV_per_atom": 77, "magnetic_order": "ferrimagnetic"}, "notes_on_the_results": {"notes": ["In this calculation it is a metal.", "All of one atom's couplings add up to: Co +92.4, Fe +387 meV. In such a sum each counts as positive where it favours this order. The model fades them out between 12 and 24 Å, and each sum is of the faded ones, though the chief couplings are given whole. In the model, parallel spins lie 174 meV per spin above this order, with the structure held.", "In the model this order is stable against every small turn, so no spiral, canting or other order lies lower.", "The magnons are from linear spin-wave theory without anisotropy. The higher magnons would be broadened by the electrons' spin flips.", "The response is on a k-mesh of 686 points, with a smearing of 0.1 eV.", "A metal's distant couplings converge slowly. In our test on 142 metals of up to 16 atoms, by the force theorem, a k-mesh 1.5 times as fine, with the couplings faded out by 36 Å, changed the mean-field temperature by a median 1%. It changed those stiffnesses and magnon speeds that we would give as values by a median 3%, and one in ten by over 14%, and it reversed the order's stability against small turns in 9 of the metals."]}, "run_times": {"this_property": ["r²SCAN single point (8 atoms, 5×5×5 k-mesh, spin-polarised, light settings): 7 s on 4 vCPUs (AMD EPYC).", "r²SCAN single point with exchange couplings (8 atoms, 686 k-points, spin-polarised): 8.3 min on 8 vCPUs (Intel Xeon).", "UppASD, classical Heisenberg Monte Carlo temperature scan with the model's ground state and spin waves (4 spins and 3,146 couplings per cell, supercells of some thousands of spins): 7.2 min on 2 vCPUs (AMD EPYC).", "Together these used 81 vCPU-minutes."]}}